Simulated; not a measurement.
{"formula": "Tl3CaPu2S6", "space_group": "C2/m", "property": "orbital make-up of the electronic states", "method": {"name": "r²SCAN+rVV10, with Löwdin's projections of the states", "program": "our DFT code", "known_error": "In our tests on 61 crystals, our DFT code and VASP agreed within 0.05 eV on a centre and 1 point on a share nine times in ten, but another choice of orbitals often changes a share by 10 to 60% of itself, and typically moves a centre by 0.1 eV, or by 0.3 for an early metal's d and 0.7 for a metal's p."}, "notes": ["Our DFT code projects the states on free atoms' orbitals, made orthogonal by Löwdin's method, and our own script averages over energy, so counts and shares are approximate.", "A shell's centre is the mean energy of the middle 80% of its filled states, over all its element's atoms, and its marks are the means around their 10% and 90% points. Its count includes its share of the bonds, so a formally empty shell has one too.", "Energies are from the valence-band top, and states are counted down to −12 eV, or −17 for Tl 6s, Tl 6p, Pu 6d and S 3p. A shell may have gaps between its marks, so its centre is a mean and needn't be a level. Weight in a distant band can pull a mark far out, and the centre too.", "In reality the 5f states of Pu are much changed by spin–orbit coupling and by correlation, which are left out, so their figures are only a rough guide.", "The shares of the highest filled and the lowest empty state are means over any states that are degenerate with them. Those within 0.3 eV can differ, since a flatter band nearby can outweigh that state.", "The rest of the states lies in shells that aren't named, such as most elements' outer s, or in no orbital, as between the atoms. Most metals' empty p shells aren't projected on, so their neighbours' counts and shares take in part of that weight.", "The empty d shell of Ca is projected on for the shares, and not for the counts.", "The d shells of Ca and Pu are wide enough to take in part of the neighbours' states, so their weight in the filled states can be too high.", "These states are calculated without spin–orbit coupling, which would split Tl 6p.", "The remaining notes are on the crystal's structure and ground state.", "A partly filled 5f shell has several states in r²SCAN, and a calculation can end in one that is up to 0.1 eV per atom above the lowest, with another gap and another ranking of the magnetic orders.", "r²SCAN puts the filled 5f levels of plutonium too high and the empty ones too low, so the real gap may be much wider than r²SCAN's.", "With spin–orbit coupling a gap in r²SCAN+rVV10 is usually too narrow, so it needn't be nearer the real one than the gap without.", "r²SCAN+rVV10 can choose the wrong magnetic order, or give one to a crystal that really has none."], "caution": "The crystal's structure or ground state is in some doubt; see the notes after the results.", "values": {"filled_shells": {"Tl 6s": {"electrons_per_atom": 1.9, "centre_eV": -4.64, "lower_mark_eV": -6.2, "upper_mark_eV": -1.5}, "Tl 6p": {"electrons_per_atom": 0.9, "centre_eV": null, "lower_mark_eV": null, "upper_mark_eV": -2.1}, "Pu 6d": {"electrons_per_atom": 2.3, "centre_eV": null, "lower_mark_eV": null, "upper_mark_eV": -1.9}, "Pu 5f": {"electrons_per_atom": 5.1, "centre_eV": -1.37, "lower_mark_eV": -2.6, "upper_mark_eV": -0.4}, "S 3p": {"electrons_per_atom": 4.6, "centre_eV": -2.68, "lower_mark_eV": -4.3, "upper_mark_eV": -1.4}}, "shares_within_0.3_eV_of_the_valence_band_top_percent": {"Pu 5f": 93, "S 3p": 3, "Pu 6d": 2, "Tl 6p": 1, "the rest": 1}, "shares_within_0.3_eV_of_the_conduction_band_bottom_percent": {"Pu 5f": 87, "S 3p": 9, "Pu 6d": 1, "Tl 6p": 1, "Ca 3d": 1, "the rest": 1}, "shares_of_the_highest_filled_state_percent": {"Pu 5f": 87, "S 3p": 7, "Pu 6d": 2, "Ca 3d": 1, "Tl 6s": 1, "Tl 6p": 1, "the rest": 1}, "shares_of_the_lowest_empty_state_percent": {"Pu 5f": 93, "S 3p": 4, "Tl 6p": 1, "Pu 6d": 1, "the rest": 1}}, "structure": {"cell": {"a": 7.055, "b": 12.162, "c": 7.731, "beta": 107.45}, "sites": [["Tl", "2a", 0, 0, 0], ["Tl", "4g", 0, 0.3372, 0], ["Ca", "2d", 0, 0.5, 0.5], ["Pu", "4h", 0, 0.1669, 0.5], ["S", "4i", 0.2215, 0, 0.6966], ["S", "8j", 0.2402, 0.3274, 0.7035]], "relaxed_in": "r²SCAN+rVV10", "starting_structure": "a calculated one from the Alexandria database"}, "ground_state": {"method": "r²SCAN+rVV10", "program": "our DFT code", "energy_above_hull_meV_per_atom": 3, "magnetic_order": "antiferromagnetic"}, "notes_on_the_results": {"notes": ["Part of Tl 6p lies far down, among the s bands, which pull its lower mark down to −12.4 eV, and can pull its centre too, which comes out at −4.70 eV, so neither is given as a value.", "Part of Pu 6d lies far down, among the s bands, which pull its lower mark down to −12.6 eV, and can pull its centre too, which comes out at −5.06 eV, so neither is given as a value.", "The remaining notes are on the crystal's structure and ground state.", "The ground state's moments on plutonium are the spins alone, without the orbital moments that spin–orbit coupling brings. The real moments on plutonium, and their order, may be quite different, or they may vanish.", "In its magnetic order, a distortion shifts atoms by up to 0.02 Å, which is averaged out in the structure that is given."]}, "run_times": {"this_property": ["Our DFT code, r²SCAN+rVV10 single point with density of states, with its SCF unconverged, 2 runs (48 atoms, 4×4×4 k-mesh, 6×6×6 k-mesh for the density of states, spin-polarised): 18 to 34 min each on 16 vCPUs.", "Our DFT code, r²SCAN+rVV10 single point with density of states, 2 runs (48 atoms, 4×4×4 k-mesh, 6×6×6 k-mesh for the density of states, spin-polarised): 26 to 33 min each on 32 vCPUs (AMD EPYC).", "Together these used 45 vCPU-hours.", "Of these, the runs added for the analysis of the shells (methods run: r²SCAN+rVV10) used 26 vCPU-hours.", "Of these, the runs added for the analysis of the band edges (methods run: r²SCAN+rVV10) used 18 vCPU-hours.", "A calculation may also rest on runs that weren't added for it."]}}